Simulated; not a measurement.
{"formula": "KMgInCl6", "space_group": "P-31c", "property": "effective masses", "method": {"name": "r²SCAN+rVV10 without spin–orbit coupling or phonons, as the bare bands' conductivity masses, averaged over each edge's carriers at 300 K", "program": "The DFT code and BoltzTraP2 26.3.1", "known_error": "We have no test on bands as narrow as its holes', whose masses depend strongly on the functional, and whose real carriers often hop as small polarons, while in our tests the electrons' masses of 12 semiconductors were 8% off HSE06's."}, "notes": ["A carrier's mass is the harmonic mean over directions.", "The distance to the next band is the least at one k-point, among the states within 0.1 eV of the edge.", "The remaining notes are on the crystal's structure and ground state.", "The gap of a halide in r²SCAN+rVV10 is typically 25 to 35% too narrow, by our tests."], "caution": "Some of these results are doubtful; see the notes after them.", "structure": {"cell": {"a": 6.511, "c": 13.451}, "sites": [["K", "2b", 0, 0, 0], ["Mg", "2c", "1/3", "2/3", 0.25], ["In", "2d", "2/3", "1/3", 0.25], ["Cl", "12i", 0.0027, 0.3707, 0.143]], "relaxed_in": "r²SCAN+rVV10", "starting_structure": "a calculated one from the Alexandria database"}, "values": {"electron_mass_mₑ": 1.0, "electron_masses_by_direction_mₑ": {"in the ab plane": 0.91, "along c": 1.5}, "electron_density_of_states_mass_mₑ": 0.96, "effective_density_of_conduction_states_at_300_K_per_cm3": 2.4e+19, "conduction_bottom_at": "Γ", "distance_to_the_next_conduction_band_eV": 0.06, "hole_mass_mₑ": 7.1, "hole_masses_by_direction_mₑ": {"in the ab plane": 6.3, "along c": 9.4}, "hole_density_of_states_mass_mₑ": 18, "effective_density_of_valence_states_at_300_K_per_cm3": 1.8e+21, "valence_top_at": "M", "distance_to_the_next_valence_band_eV": 0.0}, "ground_state": {"method": "r²SCAN+rVV10", "program": "dft", "energy_above_hull_meV_per_atom": 0, "magnetic_order": "none"}, "notes_on_the_results": {"notes": ["HSE06 puts the valence top at Γ, so the holes' masses may differ from these."]}, "run_times": {"this_property": ["r²SCAN+rVV10 single point with band energies, 6 runs (18 atoms, 32 k-points): from 8 s (bands at 24 k-points) to 25 s (bands at 320 k-points) on 16 vCPUs, summing to 1.7 min.", "r²SCAN+rVV10 single point with band energies (18 atoms, 32 k-points, bands at 1 k-point): 11 s on 4 vCPUs (Intel Xeon).", "BoltzTraP2, band interpolation and Boltzmann transport (18 atoms, 16 bands, 404 irreducible k-points): 20 s on 4 vCPUs (AMD EPYC).", "Together these used 30 vCPU-minutes."]}}